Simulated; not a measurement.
{"formula": "Zr4PtAu3", "space_group": "Cm", "property": "plasma frequency and Fermi velocity", "method": {"name": "r²SCAN", "program": "The DFT code and BoltzTraP2 26.3.1", "known_error": "In our tests on 28 metals, its plasma frequencies missed the measured ones by 13% in the median and were mostly too high, most of all in the magnets Fe and FeSn, at 1.7 and 2.6 times the measured."}, "notes": ["BoltzTraP2 interpolated the bands from 366 irreducible k-points. The sums over the Fermi surface are at 300 K, without spin–orbit coupling. The plasma frequency is Drude's, unscreened. All electrons are taken to have one mean free path λ, which isn't calculated. Correlations that make electrons heavier are left out.", "These are the figures of the magnetic order that is given, and can change much with that order."], "caution": "The crystal's structure or ground state is in some doubt; see the notes after the results.", "values": {"plasma_frequency_eV": 2.43, "rms_fermi_velocity_1e5_m_per_s": 2.43, "resistivity_times_mean_free_path_1e-16_ohm_m2": 22.3, "lowest_plasma_frequency_eV": 2.16, "highest_plasma_frequency_eV": 2.66, "resistivity_times_mean_free_path_along_best_axis_1e-16_ohm_m2": 20.6, "resistivity_times_mean_free_path_along_worst_axis_1e-16_ohm_m2": 25.1, "spin_polarisation_of_current_percent": -1}, "structure": {"cell": {"a": 7.093, "b": 8.597, "c": 5.597, "beta": 109.57}, "sites": [["Zr", "2a", 0, 0, 0], ["Zr", "2a", 0.482, 0, 0.9767], ["Zr", "4b", 0.1378, 0.2781, 0.5606], ["Pt", "2a", 0.3352, 0, 0.4645], ["Au", "2a", 0.9038, 0, 0.464], ["Au", "4b", 0.2697, 0.2529, 0.1041]], "relaxed_in": "r²SCAN", "starting_structure": "a calculated one, made by putting other elements into a structure from the Materials Project or the Crystallography Open Database and relaxing it with the learned potential PET-OMat"}, "ground_state": {"method": "r²SCAN", "program": "dft", "energy_above_hull_meV_per_atom": 25, "magnetic_order": "ferromagnetic", "kind_of_order_is_decided_in_this_method": false}, "notes_on_the_results": {"notes": ["The plasma frequency is 2.66 eV at 7° from a, 2.43 along b and 2.16 at 7° from the normal to the ab plane, with a root mean square of 2.43.", "The resistivity times λ is 20.6 × 10⁻¹⁶ Ω m² along a, 21.8 along b and 25.1 normal to the ab plane, with a harmonic mean of 22.3.", "The mean plasma frequency is 1.71 eV for the majority spin and 1.72 eV for the minority spin, which add in squares. In these sums the two spins have 0.43 and 0.34 states per eV and atom, with root-mean-square velocities of 2.29 and 2.59 × 10⁵ m/s. With one relaxation time, the current's spin polarisation is 1%, in favour of the minority spin.", "The remaining notes are on the crystal's structure and ground state.", "DFT often gives a metal weak moments that the real one lacks, so this one's may not be real."]}, "run_times": {"this_property": ["r²SCAN single point with band energies, 3 runs (8 atoms, 576 k-points, spin-polarised): from 49 s (bands at 149 k-points) to 76 s (bands at 320 k-points) on 16 vCPUs (AMD EPYC), summing to 3.1 min.", "BoltzTraP2, band interpolation and Boltzmann transport, 2 runs (8 atoms, 12 bands): 4 s (149 irreducible k-points) and 4 s (366 irreducible k-points) on 4 vCPUs (AMD EPYC).", "Together these used 50 vCPU-minutes."]}}